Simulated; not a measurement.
{"fragment": "PF3", "formula": "PF3", "face": "PtSi(011)", "about": "Part of a network of reactions for the thermal atomic layer deposition of PtSi on itself. The slab was cut from the crystal at rev-vdW-DF2's lattice (a = 5.657, b = 3.626, c = 5.967 Å), and is 8.2 Å thick, with its lowest 50% of atoms held and Si outermost. In rev-vdW-DF2 it had the lowest surface energy of 37 endings of 9 low-index faces that aren't polar, each in its smallest cell, at chemical potentials midway between those of the film's equilibria with its two neighbouring solids. In rev-vdW-DF2's tests of this slab with Cl, CO and an adatom, a finer k-mesh than the energies' moved an energy of adsorption by up to 0.02 eV (1.4%), and more held layers by 0.11 eV (9.7%), where the percentages are of those energies' mean size.", "method": "Plane-wave PAW DFT. rev-vdW-DF2 made the structures and vibrations, from starts that learned potentials proposed, and r²SCAN+rVV10, optB88-vdW and RPBE are single points on those structures. optB88-vdW is close kin to rev-vdW-DF2, so their agreement shows little, and RPBE has no dispersion, so it binds large fragments too weakly. A star marks what is adsorbed. Each fragment is alone in its cell on a clean face, where a film that grows is crowded and rough. Energies are electronic, with no zero-point energy unless they say so. The slab is Pt48Si48, with its lowest 48 atoms held, in a cell of 1.58 nm² by 25 Å, with a dipole correction. Its k-mesh is 2×2 shifted for structures and 2×2 shifted for energies, which are extrapolated from a Gaussian smearing of 0.2 eV. Each energy had a search for lower electronic states. rev-vdW-DF2's also tested for a magnet, and the other methods have spin only where it found one. Free molecules and solids were relaxed in rev-vdW-DF2 too, in cells and meshes of their own, and each method has one cutoff for them and the slab. Atoms count as bonded within 1.22 times the sum of their covalent radii plus 0.1 Å, and hollows of different stacking aren't told apart. Wavenumbers are with the slab held still, so by the reduced mass the stretch of a bond to one of its atoms is too low, by up to about half where that atom is much the lighter.", "search": "The learned potential PET-MAD relaxed 112 starts, which were made by docking it at random sites. It then tried 64 changes to the lowest. Another learned potential relaxed 144 more starts. DFT relaxed 5 of the proposed structures.", "known_errors": ["Against 9 binding energies of H, O and small molecules on Ru, Rh and Ir, derived from measurements, the mean absolute error was 0.33 eV (29% of the mean size) in rev-vdW-DF2, 0.49 (43%) in r²SCAN+rVV10, 0.33 (29%) in optB88-vdW and 0.29 (25%) in RPBE. In rev-vdW-DF2, all of them were too strong. RPBE's error is mostly that of NH₃ and two alkanes, which it binds too weakly or not at all. In rev-vdW-DF2, 7 differences between them of over 0.2 eV (0.61 on average) were 25% off, and 100% had the right sign. So rev-vdW-DF2 missed our pass mark (0.2 eV and 25%, with differences under 50% off and 85% right in sign). Trends between faces are barely tested. No measured case had a halogen, a precursor or a large ligand, or was on Mo or a compound.", "A random 75 early fragments were searched again, about three times as hard and from another seed. In rev-vdW-DF2 that found a state over 0.1 eV lower (3% of a mean formation energy) in 6 of them, by at most 0.8 eV. The larger ones among them had had about 50 to 65 starts on PET-MAD, where later ones have 112."], "first_starts_that_became_something_else_on_PET-MAD": {"PF2* + F*": 30, "PF* + 2 F*": 2}, "adsorption_energy_eV": {"reaction": "PF3(g) → PF3*", "rev-vdW-DF2": -0.45, "r²SCAN+rVV10": -0.71, "optB88-vdW": -0.45, "RPBE": 0.21, "range": "0.92 eV, 202% of their mean size (0.26 eV without RPBE)", "signs": "differ, but only by RPBE's"}, "formation_energy_eV": {"reaction": "3 HF(g) + PH3(g) → PF3* + 3 H2(g)", "rev-vdW-DF2": -1.85, "r²SCAN+rVV10": -2.11, "optB88-vdW": -1.99, "RPBE": -0.8, "range": "1.31 eV, 78% of their mean size (0.26 eV without RPBE)", "signs": "agree"}, "desorption": {"about": "Whole, by detailed balance with an ideal gas, assuming that every collision sticks with no barrier, on 15 sites a nm². It may react sooner. The adsorbate's atoms vibrate harmonically on a rigid slab, with imaginary modes and those under 50 cm⁻¹ raised to that, which understates the entropy of what is loosely bound.", "°C": [200, 300, 400], "rev-vdW-DF2_zero_point_change_on_adsorbing_eV": 0.05, "free_energy_of_adsorption_at_10_Pa_eV": {"rev-vdW-DF2": [0.83, 1.08, 1.33], "r²SCAN+rVV10": [0.56, 0.81, 1.06], "optB88-vdW": [0.82, 1.07, 1.32]}, "log10_rate_constant_per_s": {"rev-vdW-DF2": [12.8, 13.4, 13.8], "r²SCAN+rVV10": [9.9, 11.0, 11.8], "optB88-vdW": [12.7, 13.3, 13.7], "range": [2.9, 2.4, 2.0]}, "unbound_at_this_structure_or_too_weakly_bound_for_a_rate_in": ["RPBE"]}, "in_rev-vdW-DF2": {"bonded": "P to 1 Pt", "bonds_to_the_slab_Å": {"P2–Pt(s)": [2.29]}, "own_bonds_Å": {"F1–P2": 1.57, "P2–F3": 1.57, "P2–F4": 1.57}, "bader_charge_e": 0.1, "bader_charges_e": {"F1": -0.8, "P2": 2.49, "F3": -0.8, "F4": -0.8}, "work_function_eV": {"clean": 5.07, "with_it": 5.02}, "d_band_centre_of_the_bonded_atoms_when_clean_eV": -3.52, "largest_move_of_a_slab_atom_Å": 0.3, "wavenumbers_cm-1": "39 61 63 158 174 177 335 350 476 816 834 845", "poses_and_their_eV_above_it_on_the_structures_mesh": [["P to 1 Pt", 0.0], ["P to 1 Si", 0.11]], "structure_Å": "F1 0.00 0.00 2.07; P2 1.26 0.76 1.52; F3 0.97 2.19 2.10; F4 2.29 0.28 2.62; Pt(s) 1.89 0.51 -0.67"}, "run_times": ["a search for a fragment's poses with the learned potential PET-MAD (100 atoms): 601 s on 16 vCPUs (AMD EPYC).", "relaxations with a learned potential, and not DFT (100 atoms): 37 s on one shared H100.", "rev-vdW-DF2 relaxation of a slab, 6 runs (96 to 100 atoms): 43 to 540 s each on 16 vCPUs (AMD EPYC, Intel Xeon).", "rev-vdW-DF2 single point on a slab, with a search for lower electronic states, 3 runs (96 to 100 atoms): 25 to 884 s each on 16 vCPUs (AMD EPYC, Intel Xeon).", "r²SCAN+rVV10 single point on a slab, with a search for lower electronic states, 2 runs (96 to 100 atoms): 137 to 141 s each on 16 vCPUs (AMD EPYC).", "optB88-vdW single point on a slab, with a search for lower electronic states, 2 runs (96 to 100 atoms): 42 to 46 s each on 16 vCPUs (AMD EPYC).", "RPBE single point on a slab, with a search for lower electronic states, 2 runs (96 to 100 atoms): 25 to 87 s each on 16 vCPUs (AMD EPYC, Intel Xeon).", "rev-vdW-DF2 force constants of an adsorbate by finite differences in the DFT code (100 atoms): 417 s on 16 vCPUs (AMD EPYC)."]}